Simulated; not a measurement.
{"formula": "MgNiP2O7", "space_group": "P-1", "property": "band gap and magnetic moments under pressure", "method": {"name": "r²SCAN+U (U = 2.4 eV on Ni), from cells of slightly less and more volume with the shape and atoms relaxed, at 0 K", "program": "dft", "known_error": "In our tests of r²SCAN on nine mostly stiff crystals without moments, the gap's dE/d ln V was on average 1.0 eV from the measured one and its dE/dP 7 meV per GPa, though a soft crystal's error per GPa can be many times that, and those tests say nothing of a magnet's slopes."}, "notes": ["The remaining notes are on the crystal's structure and ground state.", "In our tests on oxides of divalent Mn or Ni, the gap in r²SCAN with a U was mostly too narrow, by up to 1.8 eV.", "r²SCAN+U can choose the wrong magnetic order, or give one to a crystal that really has none."], "values": {"gap_slope_with_pressure_meV_per_GPa": 9.9, "gap_slope_with_log_volume_eV": -1.13, "least_direct_gap_slope_with_log_volume_eV": -1.16, "log_moment_slope_with_log_volume": 0.03, "hydrostatic_bulk_modulus_GPa": 114}, "structure": {"cell": {"a": 5.445, "b": 6.357, "c": 7.289, "alpha": 82.38, "beta": 87.24, "gamma": 71.73}, "sites": [["Mg", "2i", 0.1711, 0.3433, 0.3471], ["Ni", "2i", 0.2419, 0.836, 0.7997], ["P", "2i", 0.2659, 0.8039, 0.3869], ["P", "2i", 0.3126, 0.3131, 0.9065], ["O", "2i", 0.1031, 0.649, 0.431], ["O", "2i", 0.1087, 0.0459, 0.3268], ["O", "2i", 0.1433, 0.5466, 0.8293], ["O", "2i", 0.2009, 0.1301, 0.8843], ["O", "2i", 0.3977, 0.31, 0.1039], ["O", "2i", 0.4236, 0.7215, 0.2087], ["O", "2i", 0.447, 0.7862, 0.5465]], "relaxed_in": "r²SCAN+U (U = 2.4 eV on Ni)", "starting_structure": "a calculated one from the Alexandria database"}, "ground_state": {"method": "r²SCAN+U", "program": "dft", "energy_above_hull_meV_per_atom": 4, "band_gap_eV": 3.84, "magnetic_order": "antiferromagnetic"}, "notes_on_the_results": {"notes": ["With 2% less and more volume (steps of 0.02 in ln V), and the shape and atoms relaxed, in the same magnetic order, the pressure changes by +2.39 and −2.18 GPa, which is a bulk modulus of 114 GPa. Each 1% of volume changes a by 0.54%, b by 0.24% and c by 0.25%, and the angles too.", "The r²SCAN+U gap changes by +22 meV when squeezed and by −24 meV when stretched, so dE/d ln V is −1.13 eV and dE/dP is 9.9 meV per GPa.", "The least direct gap changes by +22 meV when squeezed and by −24 meV when stretched, so its dE/d ln V is −1.16 eV and its dE/dP is 10.1 meV per GPa.", "The integral of the spin density's size, which is 0.18 μB per atom, changes by −0.08% when squeezed and by +0.05% when stretched, so d ln m/d ln V is 0.03."]}, "run_times": {"this_property": ["r²SCAN+U relaxation in a fixed cell, 9 runs (44 atoms, 84 k-points, spin-polarised): from 82 s (4 steps) to 4.9 min (6 steps) on 16 vCPUs, summing to 23 min.", "r²SCAN+U single point with band energies, 3 runs (44 atoms, 84 k-points, bands at 78 k-points, spin-polarised): 69 to 72 s each on 16 vCPUs (AMD EPYC), summing to 3.5 min.", "Together these used 7.0 vCPU-hours."]}}